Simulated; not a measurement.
{"formula": "TlPbInCl6", "space_group": "P312", "property": "refractive index and optical absorption", "method": {"name": "r²SCAN+rVV10 by independent particles, moved to HSE06's gap, without excitons, local fields, phonons or spin–orbit coupling", "program": "dft", "known_error": "In our tests on 54 crystals with direct gaps over 1.2 eV, it missed the refractive index measured below the gap by 3% on average, while Abbe numbers were about a quarter too high, and absorption near the edge was often only half the measured."}, "notes": ["If p, d or f levels of Tl and Pb form a band edge, spin–orbit coupling mixes them, which can brighten a weak or forbidden transition, though not one that parity forbids, and can shrink the spread between polarisations.", "The onsets share the error of HSE06's gap. In our tests on ten halides of Tl or Pb, HSE06 without spin–orbit coupling missed the measured gap by 0.3 eV on average, either way.", "In our tests on five halides of Tl or Pb, HSE06's gap with the coupling was 0.4 to 1.0 eV narrower than the measured one.", "Coordinates of k are in the reciprocal axes of the conventional cell.", "The remaining notes are on the crystal's structure and ground state.", "Without spin–orbit coupling, the gap in r²SCAN+rVV10 of a halide of Tl or Pb is typically about 10% too narrow.", "With spin–orbit coupling a gap in r²SCAN+rVV10 is usually too narrow, so it needn't be nearer the real one than the gap without."], "caution": "Some of these results are doubtful; see the notes after them.", "structure": {"cell": {"a": 7.129, "c": 6.45}, "sites": [["Tl", "1a", 0, 0, 0], ["Pb", "1d", "1/3", "2/3", 0.5], ["In", "1f", "2/3", "1/3", 0.5], ["Cl", "6l", 0.387, 0.0376, 0.7303]], "relaxed_in": "r²SCAN+rVV10", "starting_structure": "a calculated one from the Alexandria database"}, "values": {"refractive_index_at_long_wavelengths": 1.89, "electronic_permittivity": 3.57, "refractive_index_at_589_nm": 1.94, "refractive_index_at_589_nm_by_polarisation": {"across c": 1.96, "along c": 1.91}, "birefringence_at_long_wavelengths": 0.041, "birefringence_at_589_nm": 0.045, "abbe_number": 23, "onset_of_direct_absorption_at_1_per_μm_eV": 4.16, "onset_above_band_gap_eV": 0.15, "onset_of_direct_absorption_at_10_per_μm_eV": 4.52, "direct_absorption_at_589_nm_per_μm": 0, "efficiency_of_an_ideal_solar_cell_0.5_μm_thick_by_direct_absorption_percent": 0.0}, "ground_state": {"method": "r²SCAN+rVV10", "program": "dft", "energy_above_hull_meV_per_atom": 51, "magnetic_order": "none"}, "notes_on_the_results": {"notes": ["Every transition is moved up by 0.59 eV, which makes the least direct gap 4.12 eV, as in HSE06. The band gap in HSE06 is 4.00 eV, and without phonons nothing is absorbed between the two.", "The transition across r²SCAN+rVV10's least direct gap, at a point near k = (0.67, −0.33, 0.24), is weak: its Kane energy 2|p|²/m is 0.77 eV, as a mean over polarisations (1.2 across c and 0.00 along c). The first transition at that point whose mean Kane energy is 1 eV or more lies 1.83 eV higher.", "Some polarisation reaches 1 per μm at 4.14 eV, and at 4.36 eV all of them do, a spread of 0.22 eV. By axis, it is first reached at 4.14 eV across c and 4.36 eV along c.", "Up to 11 eV, the mean ε₂, smoothed by 0.1 eV, has peaks of 1.0 at 4.6 eV, 5.2 at 6.2 eV, 6.0 at 7.1 eV and 4.2 at 10.4 eV.", "Spin–orbit coupling, which is left out, narrows the least direct gap by 0.16 eV, and may move the onsets by as much."]}, "run_times": {"this_property": ["HSE06 single point with band energies (9 atoms, 3×3×3 k-mesh, bands at 7 k-points): 17 s on 16 vCPUs (AMD EPYC).", "r²SCAN+rVV10 single point with independent-particle optics (9 atoms, 80 k-points, 91 bands, k·p interpolation between the k-points): 24 s on 4 vCPUs (AMD EPYC).", "r²SCAN+rVV10 single point with independent-particle optics (9 atoms, 80 k-points, 1 k-point for the optics, 24 empty bands): 19 s on 4 vCPUs (AMD EPYC).", "Together these used 7.4 vCPU-minutes."]}}